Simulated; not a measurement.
{"reaction": "[Ce(HO₂)₂(H₂O)₅]²⁺ + HO₂⁻ ⇌ [Ce(HO₂)₃(H₂O)₄]⁺ + H₂O", "what": "Binding of HO₂⁻, to give Ce(IV) with 3 × peroxide, at a net charge of +1", "ligand": {"name": "peroxide", "as_a_neutral_molecule": "H₂O₂", "SMILES_without_its_movable_protons,_and_with_its_donors_numbered": "[O-:1][O-:2]"}, "about": "An equilibrium in water at 25 °C and infinite dilution, of the sort that decides what wet etches, cleans and polishes dissolve and keep in solution. A complex here has one central atom, and is given in its lowest form found, with whatever number of bound waters that has. Ions and ligands are crossed to fill series, so many of these species would really precipitate, polymerise or react further, or form too slowly to be seen, and none of that is considered.", "series": ["Binding of HO₂⁻, to give M(IV) with 3 × peroxide, at a net charge of +1", "Binding of L, with a charge of −1, to give Ce(IV) with 3 × L, at a net charge of +1", "Binding of HO₂⁻, to give Ce(IV) with n × peroxide, at a net charge of +4 − n"], "method": {"solvent": "There are two models of the water, both inside a continuum. The fuller one gives each solute 12 explicit outer waters, beyond any that are bound to its centre. The other has no outer waters. The continuum has no hydrogen bonds, and hydrates small or highly charged ions too weakly, so without outer waters a reaction that neutralises charge is often too favourable by many powers of ten.", "structures": "The learned potential OrbMol-v2, with a cheap continuum and corrections from DFT, searched the number of bound waters, the donors, the protons' places, the shape and the conformation. The lowest forms were then relaxed in B3LYP-D4 by PySCF, in C-PCM water with SMD's radii, with def2-SVP on H to F, def2-TZVP on heavier atoms (less the main groups' f functions), and diffuse functions on N, chalcogens and halogens. They were ranked by their free energy in ωB97M-V, the main method, less 8 kJ/mol for each bound water, which is our estimate of its gain from outer waters. The lowest was given outer waters, as were any close second and any likely form with one or two more bound waters, which may last only among outer ones. The lowest of those was then taken, by that method and the potential's vibrations, or by DFT's own where those were in doubt. It's used in every method. The model with no outer waters uses the form from which that cluster was begun, which needn't be its own lowest. Except under its clusters, a species is described below as it is with no outer waters.", "outer_waters": "The learned potential searched about 250 arrangements of the outer waters on that form, and B3LYP-D4 relaxed the whole of the likeliest cluster in which the solute keeps its protons and ligands. Its vibrations are from one-sided differences of DFT's forces, less the potential's estimate of their anharmonic error. A solute X has the chemical potential of X(H₂O)₁₂, less that of (H₂O)₁₂ at a twelfth of the liquid's concentration. One minimum so stands for the liquid's many arrangements. Bound waters may come off as it relaxes, which leaves more than 12 outer ones, and those further ones are subtracted at water's own chemical potential. The solute's conformation isn't searched again among the waters, so it may keep an inner hydrogen bond that they would really open. A free ligand, or an ion with only water's ligands, usually has the mean of two or three independent searches. Any CCSD(T) value with outer waters is ωB97M-V's, plus what CCSD(T) changes in the reaction without them, in which each proton is for this counted as H₃O⁺ less H₂O. There is none if a species has another form among the waters.", "free_energies": "All methods share the terms for nuclear motion: a rigid rotor with B3LYP-D4's unscaled harmonic vibrations, from differences of its forces, with Grimme's free-rotor entropy for modes under about 100 cm⁻¹. Small imaginary wavenumbers, which waters' nearly free turns often give, count as real. The terms include the spin's multiplicity and the symmetry number, which for a complex and its clusters is that of its donors on the nearest ideal polyhedron, halved if it's chiral and its ligand isn't. A linear complex has the whole molecule's, if that is larger. Other forms, conformers and orbital degeneracy aren't counted. Solutes are at 1 mol/L, and water is the pure liquid.", "stand_ins": "So it searched again, with a closed-shell element standing in for the centre, for the forms and outer waters of [Ce(HO₂)₂(H₂O)₅]²⁺, and for the forms and outer waters of [Ce(HO₂)₃(H₂O)₄]⁺. DFT relaxed both results with the real element, and the second was taken if it was clearly lower or a new form.", "energies": "Final energies are single points by PySCF, in the def2-TZVPD basis with density fitting, in SMD's continuum of water at 25 °C, with SMD18's radii for Br and I and at least 2 Å for each metal. Elements past Kr have def2's scalar-relativistic core potentials, and there is no other relativity, no spin–orbit coupling and no counterpoise correction. The second continuum is C-PCM, with 1.2 times the van der Waals radii (1.32 Å for H, and at least 2.4 Å for metals) and no surface tensions. The values in a vacuum are on the same structures. There most ions with two or more negative charges don't bind their last electrons, which only the basis holds in. Ce has def2-TZVP, with no diffuse functions.", "water": "With outer waters, a water molecule's chemical potential is the step from (H₂O)₁₂ to (H₂O)₁₃, by the means of about 16 searches of each. Without them, it's that of one molecule in the continuum, at 55.34 mol/L.", "properties": "Charges, spins and Wiberg's bond orders are of ωB97M-V's orbitals in SMD, in intrinsic atomic orbitals that are built on the free atoms' Hartree–Fock orbitals. The frontier levels are that calculation's too, where the lowest empty one is often a diffuse state, and the dipole is about the centre of mass.", "tests": "Of 464 species that were searched again with twice the starts, 13 came out over 14 kJ/mol lower with outer waters, which is 2.5 powers of ten in a constant, and 13 as much higher. The largest fall was 25 kJ/mol. Of 925 searches of outer waters on ions that had several, 1 ended over 25 kJ/mol above their middle one, or the lower of two. Such a stray is left out, but wouldn't be noticed in a complex with a ligand, which nearly always has only one. In 189 reactions with no outer waters, ωB97M-V/def2-QZVPPD was 2.9 kJ/mol from the main method on average (4.2% of their free energies' mean size). In 189 reactions with no outer waters, ωB97M-V by Psi4 was 0.9 kJ/mol from the main method on average (1.3% of their free energies' mean size).", "runs": "The runs below include those on rival forms, whose warnings needn't apply to the forms that are used."}, "results": [{"model": "with 12 outer waters", "equation": "[Ce(HO₂)₂(H₂O)₅]²⁺ + HO₂⁻ ⇌ [Ce(HO₂)₃(H₂O)₄]⁺ + H₂O", "known_error": "Against 553 binding constants that were measured, or follow from measured constants, ωB97M-V's values with 12 outer waters were 2.5 powers of ten off on average (50% of their mean size), with a mean error of +1.8. The other methods' average misses were: PBE0-D3(BJ) 3.3, r²SCAN-D4 2.9, CCSD(T) 2.5 (on 131). Between like-charged cases that differ only in the ion or the ligand, the 2741 changes were off by 67% of their measured mean size, and 92% of the 1754 of a power of ten or more had the right sign. Within one oxidation state, the 2708 changes were off by 67% of their measured mean size, and 92% of the 1736 of a power of ten or more had the right sign. The check of ωB97M-V, whose marks were 2 powers of ten, 50% and 85%, was missed. For the 172 with a ligand that we class, like this one, as binding by two donors, the mean error was +2.3, with a standard deviation of 1.8. For the 137 with this case's charges, the mean error was +1.3, with a standard deviation of 2.0. Too few have this ion or this ligand to give an error for those.", "scatter": "Independent searches of one solute's outer waters scatter by about 6 kJ/mol, which here is a standard deviation of about 1.5 in the value.", "log₁₀ K of binding": {"ωB97M-V": 8.1, "PBE0-D3(BJ)": 7.7, "r²SCAN-D4": 8.6}, "agreement": "The 3 methods agree in sign, and span 0.9, or 11% of ωB97M-V's value. They share the structures and the model of the water, whose errors aren't in that spread."}, {"model": "with no outer waters", "equation": "[Ce(HO₂)₂(H₂O)₅]²⁺ + HO₂⁻ ⇌ [Ce(HO₂)₃(H₂O)₄]⁺ + H₂O", "known_error": "Against 553 binding constants that were measured, or follow from measured constants, ωB97M-V's values with no outer waters were 9.3 powers of ten off on average (185% of their mean size), with a mean error of +9.3. The other methods' average misses were: PBE0-D3(BJ) 10.0, r²SCAN-D4 10.1, LC-ωPBE-D3(BJ) 10.4, CCSD(T) 9.1 (on 188). Between like-charged cases that differ only in the ion or the ligand, the 2741 changes were off by 121% of their measured mean size, and 93% of the 1754 of a power of ten or more had the right sign. Within one oxidation state, the 2708 changes were off by 120% of their measured mean size, and 93% of the 1736 of a power of ten or more had the right sign. The check of ωB97M-V, whose marks were 2 powers of ten, 50% and 85%, was missed. For the 172 with a ligand that we class, like this one, as binding by two donors, the mean error was +9.8, with a standard deviation of 4.6. For the 137 with this case's charges, the mean error was +7.7, with a standard deviation of 4.2. Too few have this ion or this ligand to give an error for those.", "log₁₀ K of binding": {"ωB97M-V": 19.8, "PBE0-D3(BJ)": 20.0, "r²SCAN-D4": 21.9, "LC-ωPBE-D3(BJ)": 19.0}, "agreement": "The 4 methods agree in sign, and span 2.9, or 15% of ωB97M-V's value. They share the structures and the model of the water, whose errors aren't in that spread.", "in_another_continuum": {"ωB97M-V in C-PCM": 32.2}}], "free_energy's_parts_kJ_per_mol": {"ωB97M-V energy in a vacuum": -1086.2, "ωB97M-V SMD solvation": 959.2, "B3LYP-D4 nuclear motion, with spin and symmetry": 13.7, "total with no outer waters": -113.2, "ωB97M-V change to the model with outer waters": 67.0, "total with 12 outer waters": -46.3}, "species": [{"species": "[Ce(HO₂)₂(H₂O)₅]²⁺", "spin": "singlet", "coordination_number": 9, "shape": "distorted tricapped trigonal prismatic", "bonds_to_the_centre": [{"donor": "O of HO₂", "B3LYP-D4_lengths_Å": [2.183, 2.189], "ωB97M-V_bond_orders": [0.94, 0.94]}, {"donor": "OH of HO₂", "B3LYP-D4_lengths_Å": [2.477, 2.503], "ωB97M-V_bond_orders": [0.35, 0.35]}, {"donor": "H₂O", "B3LYP-D4_lengths_Å": [2.486, 2.504, 2.523, 2.54, 2.549], "ωB97M-V_bond_orders": [0.38, 0.37, 0.35, 0.34, 0.33]}], "ωB97M-V_charges_e": {"Ce": 1.38, "HO₂, on average": -0.21, "H₂O, on average": 0.21}, "the_ligands'_movable_protons_are_on": {"O, bound to the centre": 2}, "most_positive_proton": {"on": "O", "ωB97M-V_charge_e": 0.439, "B3LYP-D4_bond_length_Å": 0.971}, "ωB97M-V_levels_eV": {"highest filled": -10.658, "lowest empty": -1.607}, "ωB97M-V_dipole_D": 16.43, "ωB97M-V_SMD_solvation_energy_kJ_per_mol": -1018.0, "B3LYP-D4_zero_point_energy_kJ_per_mol": 405.0, "symmetry_number": 0.5, "searched": {"relaxations by the learned potential": 672, "constitutions ranked by DFT": 118, "forms that DFT began to relax": 22}, "other_forms": [{"form": "[Ce(HO₂)₂(H₂O)₆]²⁺", "spin": "singlet", "shape": "bicapped square antiprismatic", "donors": {"OH of HO₂": 2, "O of HO₂": 2, "H₂O": 6}, "the_ligands'_movable_protons_are_on": {"O, bound to the centre": 2}, "free_energy_above_it_with_no_outer_waters_kJ_per_mol": {"ωB97M-V": 1.8, "PBE0-D3(BJ)": 7.7, "r²SCAN-D4": -0.8, "LC-ωPBE-D3(BJ)": 9.9}}, {"form": "[Ce(HO₂)₂(H₂O)₄]²⁺", "spin": "singlet", "shape": "dodecahedral", "donors": {"OH of HO₂": 2, "O of HO₂": 2, "H₂O": 4}, "the_ligands'_movable_protons_are_on": {"O, bound to the centre": 2}, "free_energy_above_it_with_no_outer_waters_kJ_per_mol": {"ωB97M-V": 1.8, "PBE0-D3(BJ)": -4.1, "r²SCAN-D4": 4.3, "LC-ωPBE-D3(BJ)": -5.8}}], "forms_compared_with_outer_waters": {"about": "Each is from its own search, and as DFT left it. Their free energies are by ωB97M-V and the learned potential's vibrations, and are unsure by about 10 kJ/mol. ", "forms": [{"form": "[Ce(HO₂)₂(H₂O)₅]²⁺", "spin": "singlet", "shape": "tricapped trigonal prismatic", "donors": {"O of HO₂": 2, "OH of HO₂": 2, "H₂O": 5}, "the_ligands'_movable_protons_are_on": {"O, bound to the centre": 2}, "free_energy_kJ_per_mol": 0}, {"form": "[Ce(HO₂)₂(H₂O)₆]²⁺", "spin": "singlet", "shape": "bicapped square antiprismatic", "donors": {"OH of HO₂": 2, "O of HO₂": 2, "H₂O": 6}, "the_ligands'_movable_protons_are_on": {"O, bound to the centre": 2}, "free_energy_kJ_per_mol": 22}]}, "its_clusters_with_outer_waters": [{"hydrogen_bonds_given_to_the_outer_waters": 11, "hydrogen_bonds_taken_from_them": 3, "ωB97M-V_charge_on_them_e": 0.73, "B3LYP-D4_bonds_to_the_centre_Å": {"O of HO₂": [2.19, 2.2], "OH of HO₂": [2.459, 2.472], "H₂O": [2.486, 2.514, 2.534, 2.541, 2.543]}, "ωB97M-V_chemical_potential_less_that_with_no_outer_waters_kJ_per_mol": -33.0}]}, {"species": "HO₂⁻", "spin": "singlet", "the_ligands'_movable_protons_are_on": {"O": 1}, "most_positive_proton": {"on": "O", "ωB97M-V_charge_e": 0.394, "B3LYP-D4_bond_length_Å": 0.971}, "ωB97M-V_most_negative_donor's_charge_e": -0.85, "ωB97M-V_levels_eV": {"highest filled": -8.121, "lowest empty": 1.699}, "ωB97M-V_dipole_D": 3.72, "ωB97M-V_SMD_solvation_energy_kJ_per_mol": -365.7, "B3LYP-D4_zero_point_energy_kJ_per_mol": 34.9, "symmetry_number": 1, "searched": {"relaxations by the learned potential": 88, "constitutions ranked by DFT": 1, "forms that DFT began to relax": 3}, "its_clusters_with_outer_waters": [{"hydrogen_bonds_given_to_the_outer_waters": 1, "hydrogen_bonds_taken_from_them": 5, "ωB97M-V_charge_on_them_e": -0.4, "ωB97M-V_chemical_potential_less_that_with_no_outer_waters_kJ_per_mol": -34.4}, {"hydrogen_bonds_given_to_the_outer_waters": 1, "hydrogen_bonds_taken_from_them": 5, "ωB97M-V_charge_on_them_e": -0.4, "ωB97M-V_chemical_potential_less_that_with_no_outer_waters_kJ_per_mol": -32.3}, {"hydrogen_bonds_given_to_the_outer_waters": 1, "hydrogen_bonds_taken_from_them": 4, "ωB97M-V_charge_on_them_e": -0.36, "ωB97M-V_chemical_potential_less_that_with_no_outer_waters_kJ_per_mol": -36.6}]}, {"species": "[Ce(HO₂)₃(H₂O)₄]⁺", "spin": "singlet", "coordination_number": 10, "shape": "irregular, and nearest to bicapped square antiprismatic", "bonds_to_the_centre": [{"donor": "O of HO₂", "B3LYP-D4_lengths_Å": [2.223, 2.224, 2.224], "ωB97M-V_bond_orders": [0.84, 0.85, 0.85]}, {"donor": "OH of HO₂", "B3LYP-D4_lengths_Å": [2.542, 2.551, 2.558], "ωB97M-V_bond_orders": [0.3, 0.29, 0.29]}, {"donor": "H₂O", "B3LYP-D4_lengths_Å": [2.566, 2.586, 2.593, 2.594], "ωB97M-V_bond_orders": [0.32, 0.3, 0.29, 0.29]}], "ωB97M-V_charges_e": {"Ce": 1.23, "HO₂, on average": -0.31, "H₂O, on average": 0.18}, "the_ligands'_movable_protons_are_on": {"O, bound to the centre": 3}, "most_positive_proton": {"on": "O", "ωB97M-V_charge_e": 0.431, "B3LYP-D4_bond_length_Å": 0.971}, "ωB97M-V_levels_eV": {"highest filled": -10.099, "lowest empty": -0.983}, "ωB97M-V_dipole_D": 8.62, "ωB97M-V_SMD_solvation_energy_kJ_per_mol": -393.6, "B3LYP-D4_zero_point_energy_kJ_per_mol": 382.0, "symmetry_number": 0.5, "searched": {"relaxations by the learned potential": 880, "constitutions ranked by DFT": 114, "forms that DFT began to relax": 25}, "other_forms": [{"form": "[Ce(HO₂)₃(H₂O)₃]⁺", "spin": "singlet", "shape": "tricapped trigonal prismatic", "donors": {"O of HO₂": 3, "OH of HO₂": 3, "H₂O": 3}, "the_ligands'_movable_protons_are_on": {"O, bound to the centre": 3}, "free_energy_above_it_with_no_outer_waters_kJ_per_mol": {"ωB97M-V": 1.9, "PBE0-D3(BJ)": -5.1, "r²SCAN-D4": 2.5, "LC-ωPBE-D3(BJ)": -6.6}}, {"form": "[Ce(HO₂)₃(H₂O)₂]⁺", "spin": "singlet", "shape": "dodecahedral", "donors": {"OH of HO₂": 3, "O of HO₂": 3, "H₂O": 2}, "the_ligands'_movable_protons_are_on": {"O, bound to the centre": 3}, "free_energy_above_it_with_no_outer_waters_kJ_per_mol": {"ωB97M-V": 17.2, "PBE0-D3(BJ)": 3.7, "r²SCAN-D4": 18.1, "LC-ωPBE-D3(BJ)": 0.7}}], "B3LYP-D4_harmonic_wavenumbers_cm⁻¹": "65i 64 71 78 85 92 93 96 104 105 121 128 132 134 139 143 159 162 194 205 215 222 234 241 263 309 322 354 358 407 411 419 426 427 441 471 537 545 557 909 911 928 1319 1329 1332 1559 1564 1568 1574 3659 3664 3680 3751 3751 3753 3754 3828 3830 3832 3834", "B3LYP-D4_atoms_Å": "Ce 0.000 0.000 0.000; O -1.222 0.351 1.824; O -0.963 -1.036 2.131; O -1.677 1.603 -1.062; O -0.638 1.012 -1.875; O 0.715 -1.821 -1.624; O 0.988 -1.980 -0.214; O 1.831 -0.141 1.832; O -2.093 -1.349 -0.617; O 0.647 2.387 0.753; O 2.224 0.641 -1.169; H -0.241 -1.000 2.790; H -2.471 1.077 -1.280; H 1.569 -1.520 -1.994; H 2.595 -0.697 1.608; H 2.201 0.723 2.075; H -1.942 -1.950 -1.365; H -2.403 -1.916 0.108; H 0.023 2.749 1.403; H 0.651 3.026 0.022; H 2.152 1.424 -1.738; H 2.953 0.833 -0.558", "its_clusters_with_outer_waters": [{"hydrogen_bonds_given_to_the_outer_waters": 11, "hydrogen_bonds_taken_from_them": 8, "ωB97M-V_charge_on_them_e": 0.32, "B3LYP-D4_bonds_to_the_centre_Å": {"O of HO₂": [2.238, 2.246, 2.272], "OH of HO₂": [2.504, 2.506, 2.531], "H₂O": [2.588, 2.618, 2.635, 2.635]}, "ωB97M-V_chemical_potential_less_that_with_no_outer_waters_kJ_per_mol": -9.5}], "the_first_cluster's_B3LYP-D4_atoms_Å": "Ce 0.000 0.000 0.000; O -1.594 -0.045 1.570; O -1.150 -1.408 1.725; O -1.456 1.875 -0.794; O -0.552 1.291 -1.752; O 0.834 -1.463 -1.890; O 0.784 -2.052 -0.576; O 1.952 -0.562 1.678; O -1.993 -1.197 -1.138; O 0.519 2.002 1.605; O 2.234 1.185 -0.738; H -0.619 -1.378 2.587; H -2.393 1.663 -1.128; H 1.820 -1.302 -2.041; H 2.477 -1.352 1.407; H 2.590 0.172 1.814; H -1.862 -2.173 -1.104; H -2.825 -1.028 -0.647; H 0.124 1.903 2.508; H 0.205 2.860 1.233; H 2.019 1.994 -1.267; H 2.761 1.503 0.028; O -0.387 1.533 4.137; H 0.155 1.987 4.800; H -0.127 0.585 4.198; O 3.371 -0.833 -2.142; H 3.922 -1.377 -1.558; H 3.152 -0.025 -1.616; O -3.908 1.403 -1.535; H -4.437 2.211 -1.449; H -4.186 0.821 -0.790; O -0.288 4.180 0.140; H -0.913 3.550 -0.280; H -0.829 4.915 0.468; O 3.209 1.866 1.739; H 3.802 2.455 2.227; H 2.285 2.179 1.884; O 1.165 -3.467 4.896; H 1.925 -3.390 5.493; H 1.513 -3.929 4.091; O 2.952 -2.913 0.728; H 3.783 -3.025 0.242; H 2.254 -2.720 0.052; O 1.251 3.292 -2.183; H 0.963 3.906 -1.482; H 0.512 2.637 -2.208; O 1.950 -4.691 2.581; H 2.558 -5.439 2.679; H 2.371 -4.101 1.911; O -1.195 -3.853 -0.988; H -0.374 -3.350 -0.764; H -1.470 -4.268 -0.157; O 0.386 -1.102 3.814; H 0.657 -1.934 4.282; H 1.110 -0.911 3.169; O -4.058 -0.322 0.549; H -4.655 -0.891 1.056; H -3.239 -0.193 1.095"}], "run_times": ["a search by a learned potential (OrbMol-v2, with a cheap continuum), with single points by B3LYP-D4 in C-PCM water in PySCF, 3 runs (3 to 31 atoms): 18 to 996 s each on 8 vCPUs (AMD EPYC).", "relaxation of the likeliest forms by B3LYP-D4 in C-PCM water, in PySCF, 7 runs (25 to 28 atoms): 553 to 2,270 s each on 16 vCPUs (AMD EPYC, Intel Xeon).", "a search by a learned potential (OrbMol-v2, with a cheap continuum), with single points and forces by B3LYP-D4 in C-PCM water in PySCF, 2 runs (28 atoms): 2,087 to 2,286 s each on 8 vCPUs (AMD EPYC).", "a search by a learned potential (OrbMol-v2, with a cheap continuum and a closed-shell stand-in for the centre), with single points and forces by B3LYP-D4 in C-PCM water in PySCF (28 atoms): 3,773 s on 8 vCPUs (AMD EPYC).", "relaxation of the likeliest forms by B3LYP-D4 in C-PCM water, in PySCF, 2 runs (3 atoms): 17 to 31 s each on 4 vCPUs (AMD EPYC).", "vibrations by B3LYP-D4 in C-PCM water, in PySCF, 2 runs (3 atoms): 5 to 7 s each on 4 vCPUs (AMD EPYC).", "def2-TZVPD single points in PySCF, in four functionals in SMD water, and in ωB97M-V also in C-PCM and a vacuum, 13 runs (3 to 22 atoms): 11 to 1,418 s each on 4 vCPUs (AMD EPYC, Intel Xeon).", "def2-TZVPD single points in PySCF, in four functionals in SMD water, and in ωB97M-V also in C-PCM and a vacuum, 4 runs (25 to 28 atoms): 806 to 1,699 s each on 8 vCPUs (AMD EPYC, Intel Xeon).", "vibrations by B3LYP-D4 in C-PCM water, in PySCF, 6 runs (16 to 25 atoms): 436 to 1,469 s each on 16 vCPUs (AMD EPYC, Intel Xeon).", "a search of outer waters by a learned potential (OrbMol-v2, with a cheap continuum), 6 runs (39 to 61 atoms): 526 to 1,313 s each on 32 vCPUs (AMD EPYC, Intel Xeon).", "relaxation with outer waters by B3LYP-D4 in C-PCM water, in PySCF, 6 runs (58 to 61 atoms): 1,290 to 2,703 s each on 32 vCPUs (AMD EPYC, Intel Xeon).", "a search of outer waters by a learned potential (OrbMol-v2, with a cheap continuum), with a closed-shell stand-in for the centre, 3 runs (58 to 61 atoms): 951 to 1,920 s each on 32 vCPUs (AMD EPYC, Intel Xeon).", "def2-TZVPD single points in PySCF, in three functionals in SMD water, 3 runs (58 to 61 atoms): 1,355 to 1,840 s each on 32 vCPUs (AMD EPYC, Intel Xeon).", "vibrations with outer waters by B3LYP-D4 in C-PCM water, in PySCF, 9 runs (39 to 58 atoms): 663 to 5,178 s each on 32 vCPUs (AMD EPYC, Intel Xeon).", "relaxation with outer waters by B3LYP-D4 in C-PCM water, in PySCF, 3 runs (39 atoms): 289 to 474 s each on 16 vCPUs (AMD EPYC, Intel Xeon).", "def2-TZVPD single points in PySCF, in three functionals in SMD water, 3 runs (39 atoms): 1,070 to 1,214 s each on 8 vCPUs (AMD EPYC).", "a search by a learned potential (OrbMol-v2, with a cheap continuum), with single points by B3LYP-D4 in C-PCM water in PySCF (28 atoms): 449 s on 16 vCPUs (AMD EPYC).", "relaxation of the likeliest forms by B3LYP-D4 in C-PCM water, in PySCF (22 atoms): 1,322 s on 8 vCPUs (AMD EPYC).", "a search by a learned potential (OrbMol-v2, with a cheap continuum), with single points and forces by B3LYP-D4 in C-PCM water in PySCF, 2 runs (28 atoms): 715 to 982 s each on 16 vCPUs (AMD EPYC, Intel Xeon).", "a search by a learned potential (OrbMol-v2, with a cheap continuum and a closed-shell stand-in for the centre), with single points and forces by B3LYP-D4 in C-PCM water in PySCF (28 atoms): 1,245 s on 16 vCPUs (AMD EPYC)."]}